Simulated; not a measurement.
{"property": "formation energy and charge levels of a defect in a 2D semiconductor or insulator", "host": "monolayer MoTe₂ (2H)", "formula": "MoTe2", "defect": "Ru on a site of Mo beside a vacancy on a site of Te", "symbol": "Ru_Mo–v_Te", "series": ["Atoms on a site of Mo, beside a vacancy on a site of Te, in monolayer MoTe₂, with what is put in changing", "Monolayers with Ru on the site of a cation beside a vacancy on the site of an anion, with the host changing"], "method": "Plane-wave PAW DFT in our DFT code, on a free-standing monolayer that repeats only in its plane, with no symmetry and no vibrations. r²SCAN+rVV10 made 110 rough relaxations in a cell of 36 sites at one k-point, from different sites, remade bonds, random moves and net spins, and from the lowest neutral shapes among 120 relaxations in a learned potential. The search had no starts from the learned potential PET-MAD. In 3,051 other cases its starts gave a neutral form over 0.1 eV (4% of a typical gap) below the other first starts' in 1.0%, and such a form of another defect in 2.4%. That test covered only neutral states. r²SCAN+rVV10 relaxed the lowest few at each charge in the main cell of 108 sites at Γ, and HSE06, which has no dispersion here, relaxed the lowest few of those, and each charge's shape at the next. r²SCAN+rVV10 also tried HSE06's lowest. rev-vdW-DF2 relaxed only r²SCAN+rVV10's lowest, or failing that HSE06's. Each of these three functionals has its own lattice, which is held. Forces were brought under 0.025 eV/Å. The charges from −2 to +2 were tried. The screened hybrid is a single point on HSE06's structure. It is r²SCAN with a share of exact exchange that follows the sheet's calculated screening, from 5% at short range to 100% at long range. Spin–orbit coupling is only in the values that name it, which are single points with any moment along the normal. Each listed charge's lowest state in the main cell was tested by our DFT code's search for lower electronic states. A charged cell is corrected to a lone defect by our own form of the dielectric-slab correction (after Komsa and others, Phys. Rev. X 4, 031044), with r²SCAN+rVV10's static polarisabilities and the far atoms' potentials.", "lab_check_and_known_error": "This kind missed its lab check for levels, sites and ionisation energies, and passed it for the type of doping. The levels were measured by tunnelling in Mo and W dichalcogenides on substrates, while these sheets are free, and are themselves uncertain by 0.1 to 0.35 eV. With spin–orbit shifts added, HSE06's one-electron levels missed 21 measured depths by 0.30 eV on average (14% of the gap, against a mark of 10%), mostly by being shallower, and ordered 87% of clearly different pairs rightly. Its charge transition levels missed 12 by 0.29 eV (15%), the screened hybrid's by 0.27 (14%), and both ordered only 55% rightly. HSE06 had the measured type of doping in 24 of 26 cases, and the site, shape or spin in 10 of 14, some of them measured on thicker crystals, and two hosts' ionisation energies missed by 3% on average. Before doubtful measurements were set aside those were 25 of 29, 10 of 15 and, for three hosts, 6%. No formation energy was checked against a measurement. In r²SCAN+rVV10, and mostly in Mo and W dichalcogenides, a cell about twice as large moved formation energies and levels by 0.02 eV on average (under 1% of the mean energy or gap), though a shallow carrier's can move by 0.2. In that functional VASP repeated 49 formation energies to 0.02 eV on average (0.7% of their mean size), and 99 levels to under 0.01 eV (0.3% of the gap). In 59 cases from across this kind, a search with three times the starts found an HSE06 state that was over 0.1 eV lower (4% of a typical gap) at 10 of 195 charges, by up to 0.85 eV, though at none in a Mo or W dichalcogenide.", "definitions": "A defect counts as named while its guests stay near their sites and no other atom leaves its own by most of a bond. Other defects of the same atoms, such as swaps, weren't searched in full. Charge transition levels are thermodynamic, between the lowest shapes and spins found at each charge, and include the weakly screened energy of charging a sheet in vacuum. Of the band gaps, only the screened hybrid's and G₀W₀'s have that energy too, so a level just beyond another method's edge (a negative depth) can be inside a free sheet's gap. The screened hybrid's depths can be a few tenths of an eV too large, as its gap is mostly wider than G₀W₀'s and lacks spin–orbit coupling. A substrate or a dielectric would narrow the gap, and make donors and acceptors shallower. A carrier spreads over the cell if its mean weight on the outer half of the atoms is over 60% of that on all. A charge that is only such a carrier isn't counted, and a method that doesn't hold a charge has no value for its levels. A defect that is positive at mid-gap acts as a donor, and one that is negative as an acceptor, while a neutral one may still be a deep trap. There two charges are given where a level lies within 0.1 eV, and a neutral defect's spread carrier counts as given up. The screening length is 2π times the in-plane polarisability. One-electron levels are Kohn–Sham eigenvalues above that method's valence band, aligned by the far atoms with no charge correction. They're among the ten bands on either side of the last filled one, less those that spread over the cell. Without spin or spin–orbit coupling each holds two electrons. HSE06's solid reservoirs have r²SCAN+rVV10's cells, which are scaled to its own minimum unless they hold layers, chains or molecules. In a limit that is rich in one of the host's elements, the monolayer sets the other's, and no further compound is considered. A method in which the monolayer is unstable against its elements has no such limits. Heights count from the bent sheet, and nearest atoms are in Å from the defect's middle, with z along the normal. Moments are Hirshfeld's. A small v is a vacancy.", "notes": ["HSE06 suits metals poorly, so its formation energies that rest on metallic Ru are less sure, though the levels don't rest on that. In HSE06, r²SCAN+rVV10 and rev-vdW-DF2 that metal has a cohesion of about 5.3, 6.7 and 7.2 eV an atom.", "Ru_Mo–v_Te(0) has opposed moments in HSE06, which favours them, so it may be a broken-symmetry stand-in for the true spin state. Its largest moment is 1.0 μB there, and 0.8 in r²SCAN+rVV10.", "Ru_Mo–v_Te(0) ended with other moments in rev-vdW-DF2 than it started with.", "Ru_Mo–v_Te(-1) has opposed moments in HSE06, which favours them, so it may be a broken-symmetry stand-in for the true spin state. Its largest moment is 1.2 μB there, and 0.9 in r²SCAN+rVV10.", "Ru_Mo–v_Te(-2) has opposed moments in HSE06, which favours them, so it may be a broken-symmetry stand-in for the true spin state. Its largest moment is 1.5 μB there, and 1.3 in r²SCAN+rVV10.", "In HSE06 the level to the charge +2 lies well inside the valence band, and isn't listed.", "In HSE06 the charge +1 is stable over less than 0.15 eV, which is within the method's error.", "In the screened hybrid the charge -2 is stable over less than 0.15 eV, which is within the method's error."], "host_values": {"lattice_constants_Å": {"HSE06": [3.512], "r²SCAN+rVV10": [3.54], "rev-vdW-DF2": [3.538]}, "bonds_in_HSE06_Å": {"Mo–Te": [2.7]}, "band_gap_eV": {"HSE06": 1.57, "screened hybrid": 1.9, "r²SCAN+rVV10": 1.17, "rev-vdW-DF2": 1.11, "r²SCAN+rVV10 with spin–orbit coupling": 1.04, "G₀W₀ from r²SCAN, on HSE06's structure": 1.67}, "valence_band_from_the_vacuum_eV": {"HSE06": -5.22, "screened hybrid": -5.4, "r²SCAN+rVV10": -5.08, "rev-vdW-DF2": -5.08, "r²SCAN+rVV10 with spin–orbit coupling": -4.95}, "static_screening_length_in_r²SCAN+rVV10_Å": 67.6, "carriers_trapped_by_the_perfect_sheet": {"about": "In the same cells and methods, the sheet with no defect was searched for a pair of holes or of electrons that traps itself, from joined atoms and broken bonds, and in HSE06 for a single carrier, from a few distortions. A positive depth means that they are lower trapped than in the band, and a negative one that the state is metastable. No barrier to trapping was calculated, and none of this was checked against a measurement.", "states": [{"carriers": "an electron", "structure_in_HSE06": "No bond is made or broken. The largest moment is 0.78 μB, on Mo.", "transition": "(0/-1)", "below_the_conduction_band_eV": {"HSE06": -0.06, "screened hybrid": 0.02}}, {"carriers": "two electrons", "structure_in_HSE06": "No bond is made or broken. The largest moment is 0.80 μB, on Mo.", "transition": "(0/-2)", "below_the_conduction_band_eV": {"HSE06": -0.33, "screened hybrid": -0.24}}]}, "formation_energy_eV_per_formula_unit": {"HSE06": -1.0, "r²SCAN+rVV10": -0.66, "rev-vdW-DF2": -0.53}}, "formation_energy_when_neutral_eV": {"from hcp Ru, bcc Mo and solid Te (P3_121)": {"HSE06": 2.6, "r²SCAN+rVV10": 2.91, "rev-vdW-DF2": 2.83}, "on the two limits": "They are lower bounds, since a guest's own compounds with the host's elements may form first, which can raise them by several eV.", "Mo-rich, with Ru from hcp Ru": {"HSE06": 2.1, "r²SCAN+rVV10": 2.58, "rev-vdW-DF2": 2.57}, "Te-rich, with Ru from hcp Ru": {"HSE06": 1.6, "r²SCAN+rVV10": 2.25, "rev-vdW-DF2": 2.3}}, "energy_to_part_it_into_its_two_neutral_defects_eV": {"HSE06": 0.9, "r²SCAN+rVV10": 0.84, "rev-vdW-DF2": 0.73}, "charge_with_the_Fermi_level_at_mid_gap": {"HSE06": "0", "screened hybrid": "0", "r²SCAN+rVV10": "0", "rev-vdW-DF2": "0"}, "charges_stable_within_the_gap": {"HSE06": [1, 0, -1], "screened hybrid": [1, 0, -1, -2]}, "charge_transition_levels": [{"transition": "(+1/0)", "from_the_vacuum_eV": {"HSE06": -5.12, "screened hybrid": -5.02, "r²SCAN+rVV10": -5.03, "rev-vdW-DF2": -5.02, "r²SCAN+rVV10 with spin–orbit coupling": -5.01}, "above_the_valence_band_eV": {"HSE06": 0.1, "screened hybrid": 0.38, "r²SCAN+rVV10": 0.04, "rev-vdW-DF2": 0.06, "r²SCAN+rVV10 with spin–orbit coupling": -0.07}, "below_the_conduction_band_eV": {"HSE06": 1.47, "screened hybrid": 1.53, "r²SCAN+rVV10": 1.13, "rev-vdW-DF2": 1.05, "r²SCAN+rVV10 with spin–orbit coupling": 1.1}}, {"transition": "(0/-1)", "from_the_vacuum_eV": {"HSE06": -4.2, "screened hybrid": -4.03, "r²SCAN+rVV10": -4.19, "rev-vdW-DF2": -4.06, "r²SCAN+rVV10 with spin–orbit coupling": -4.2}, "above_the_valence_band_eV": {"HSE06": 1.01, "screened hybrid": 1.37, "r²SCAN+rVV10": 0.88, "rev-vdW-DF2": 1.02, "r²SCAN+rVV10 with spin–orbit coupling": 0.75}, "below_the_conduction_band_eV": {"HSE06": 0.56, "screened hybrid": 0.53, "r²SCAN+rVV10": 0.29, "rev-vdW-DF2": 0.09, "r²SCAN+rVV10 with spin–orbit coupling": 0.29}}, {"transition": "(-1/-2)", "from_the_vacuum_eV": {"HSE06": -3.63, "screened hybrid": -3.58, "r²SCAN+rVV10": -3.63, "rev-vdW-DF2": -3.52, "r²SCAN+rVV10 with spin–orbit coupling": -3.61}, "above_the_valence_band_eV": {"HSE06": 1.58, "screened hybrid": 1.82, "r²SCAN+rVV10": 1.44, "rev-vdW-DF2": 1.56, "r²SCAN+rVV10 with spin–orbit coupling": 1.33}, "below_the_conduction_band_eV": {"HSE06": -0.01, "screened hybrid": 0.08, "r²SCAN+rVV10": -0.27, "rev-vdW-DF2": -0.45, "r²SCAN+rVV10 with spin–orbit coupling": -0.3}, "notes_on_the_results": {"caution": ["In HSE06 and the screened hybrid the perfect sheet's own level for trapped electrons is deeper than this one or within 0.2 eV of it, so in this step the defect holds them little better, if at all."]}}], "agreement_of_the_methods": "HSE06, r²SCAN+rVV10 and rev-vdW-DF2 agree on the sign of the formation energy from the elements, and span 0.31 eV, or 11% of the largest. HSE06, screened hybrid, r²SCAN+rVV10 and rev-vdW-DF2 agree on its charge at mid-gap. From the vacuum, the 4 functionals' (+1/0) levels span 0.10 eV, or 6% of HSE06's gap. From the vacuum, the 4 functionals' (0/-1) levels span 0.17 eV, or 11% of HSE06's gap. From the vacuum, the 4 functionals' (-1/-2) levels span 0.11 eV, or 7% of HSE06's gap.", "states": [{"charge": 1, "method": "HSE06", "net_spin_μB": 1, "structure": "One Ru lies 0.15 Å along the normal and 0.09 Å sideways from a site of Mo, with 5 Te at 2.58, 2.62 (×2), 2.63 and 2.67 Å and 6 Mo at 3.36, 3.39, 3.43, 3.48 and 3.58 (×2) Å. A site of Te is empty, and around it Mo–Mo is 3.41 Å, against 3.51 Å in the perfect sheet. The two sites are 2.70 Å apart.", "largest_moments_μB": ["Mo 0.95", "Ru 0.08", "Mo 0.06", "Mo -0.06"], "Bader_charges_e": ["Ru -0.24"], "one_electron_levels_in_the_gap_eV": {"HSE06": ["0.92: up, empty, 62% on Mo, 29% on Te, 9% on Ru", "1.34: up, empty, 62% on Mo, 22% on Te, 17% on Ru", "1.51: up, empty, 69% on Mo, 23% on Te, 8% on Ru", "0.80: down, empty, 63% on Mo, 25% on Te, 13% on Ru", "1.31: down, empty, 56% on Mo, 33% on Te, 10% on Ru", "1.40: down, empty, 68% on Mo, 19% on Te, 12% on Ru"], "r²SCAN+rVV10 with spin–orbit coupling": ["0.37: empty", "0.41: empty", "0.80: empty", "0.85: empty", "0.90: empty"]}, "charge_correction_eV": 0.64, "nearest_atoms": ["Ru 0.04 -1.03 -0.22", "Te -1.68 -1.86 1.64", "Te 1.63 -1.89 1.69", "Te 1.72 -2.02 -1.91", "Te -0.05 0.98 -1.88", "Te -1.78 -1.99 -1.85", "Mo 1.65 1.99 -0.11", "Mo -1.76 2.06 -0.14", "Mo 3.40 -0.97 -0.07", "Mo 1.71 -3.98 -0.05", "Te 1.66 3.97 1.73", "Te -1.75 3.98 1.75", "Te 3.37 1.03 1.73", "Te -3.47 1.05 1.72", "Mo -1.77 -4.00 -0.05", "Mo -3.54 -0.97 -0.06"], "next_states_found": [{"higher_by_eV": {"HSE06": 0.19}, "net_spin_μB": 1, "structure": "One Te lies 1.79 Å inwards from a site of Te, with 1 Ru at 2.52 Å and 2 Mo at 2.54 Å. One Ru lies 0.52 Å sideways from a site of Mo, with 5 Te at 2.52 and 2.61 (×4) Å and 4 Mo at 3.08 (×2) and 3.34 (×2) Å. A site of Te is empty, and around it Mo–Mo is 4.38 Å, against 3.51 Å in the perfect sheet. Of the host's atoms, these have drawn together: Mo–Mo from 3.51 to 3.11 Å and Mo–Mo from 3.51 to 3.12 Å (×3)."}, {"higher_by_eV": {"HSE06": 0.26}, "net_spin_μB": 3, "structure": "One Ru lies 0.16 Å along the normal and 0.11 Å sideways from a site of Mo, with 5 Te at 2.59 (×2), 2.61 and 2.64 (×2) Å and 4 Mo at 3.39 (×2) and 3.49 (×2) Å. A site of Te is empty, and around it Mo–Mo is 3.72 Å, against 3.51 Å in the perfect sheet. The two sites are 2.71 Å apart."}]}, {"charge": 0, "method": "HSE06", "net_spin_μB": 0, "structure": "One Ru lies 0.17 Å along the normal and 0.10 Å sideways from a site of Mo, with 5 Te at 2.59 (×2), 2.62 and 2.64 (×2) Å and 6 Mo at 3.40 (×2), 3.50 (×2) and 3.59 (×2) Å. A site of Te is empty, and around it Mo–Mo is 3.43 Å, against 3.51 Å in the perfect sheet. The two sites are 2.71 Å apart.", "largest_moments_μB": ["Mo 1.03", "Mo -1.03", "Mo 0.07", "Mo -0.07"], "Bader_charges_e": ["Ru -0.21"], "one_electron_levels_in_the_gap_eV": {"HSE06": ["0.02: up, filled, 62% on Mo, 32% on Te, 6% on Ru", "1.38: up, empty, 59% on Mo, 28% on Te, 13% on Ru", "1.47: up, empty, 67% on Mo, 21% on Te, 12% on Ru", "0.02: down, filled, 62% on Mo, 32% on Te, 6% on Ru", "1.38: down, empty, 59% on Mo, 28% on Te, 13% on Ru", "1.47: down, empty, 67% on Mo, 21% on Te, 12% on Ru"], "r²SCAN+rVV10 with spin–orbit coupling": ["0.04 (×2): filled", "0.88 (×2): empty", "0.96 (×2): empty"]}, "nearest_atoms": ["Ru 0.00 -1.06 -0.24", "Te 1.66 -1.85 1.65", "Te -1.66 -1.85 1.65", "Te 1.78 -1.99 -1.89", "Te -1.78 -1.99 -1.89", "Te 0.00 0.99 -1.87", "Mo 1.72 2.09 -0.15", "Mo -1.71 2.09 -0.15", "Mo -1.75 -3.97 -0.06", "Mo 1.75 -3.97 -0.06", "Te 1.70 4.02 1.75", "Te -1.70 4.02 1.75", "Te -3.42 1.08 1.71", "Te 3.42 1.08 1.71", "Mo -3.49 -0.96 -0.07", "Mo 3.49 -0.96 -0.07"], "next_states_found": [{"higher_by_eV": {"HSE06": 0.1}, "net_spin_μB": 2, "structure": "One Ru lies 0.16 Å along the normal and 0.08 Å sideways from a site of Mo, with 5 Te at 2.59 (×2), 2.61 and 2.64 (×2) Å and 6 Mo at 3.41 (×2), 3.50 (×2) and 3.59 (×2) Å. A site of Te is empty, and around it Mo–Mo is 3.54 Å, against 3.51 Å in the perfect sheet. The two sites are 2.70 Å apart."}, {"higher_by_eV": {"HSE06": 0.17}, "net_spin_μB": 2, "structure": "One Te lies 1.79 Å inwards and 0.13 Å sideways from a site of Te, with 1 Ru at 2.51 Å and 2 Mo at 2.56 Å. One Ru lies 0.63 Å sideways from a site of Mo, with 5 Te at 2.51, 2.55 (×2) and 2.64 (×2) Å and 3 Mo at 2.98, 3.12 and 3.19 Å. A site of Te is empty, and around it Mo–Mo is 4.35 Å, against 3.51 Å in the perfect sheet. Of the host's atoms, these have drawn together: Mo–Mo from 3.51 to 3.12 Å, Mo–Mo from 3.51 to 3.14 Å and Mo–Mo from 3.51 to 3.15 Å."}]}, {"charge": -1, "method": "HSE06", "net_spin_μB": 1, "structure": "One Te lies 1.78 Å inwards and 0.18 Å sideways from a site of Te, with 1 Ru at 2.51 Å and 2 Mo at 2.57 Å. One Ru lies 0.68 Å sideways from a site of Mo, with 5 Te at 2.51, 2.54 (×2) and 2.64 (×2) Å and 3 Mo at 2.96, 3.13 and 3.16 Å. A site of Te is empty, and around it Mo–Mo is 4.31 Å, against 3.51 Å in the perfect sheet. Of the host's atoms, these have drawn together: Mo–Mo from 3.51 to 3.15 Å and Mo–Mo from 3.51 to 3.16 Å.", "largest_moments_μB": ["Mo 1.19", "Mo 0.92", "Mo -0.59", "Mo -0.29", "Te -0.14", "Ru -0.14", "Mo -0.12"], "Bader_charges_e": ["Te -0.18", "Ru -0.22"], "one_electron_levels_in_the_gap_eV": {"HSE06": ["0.29: up, filled, 64% on Mo, 33% on Te", "1.25: up, empty, 52% on Mo, 38% on Te, 9% on Ru", "1.37: up, empty, 58% on Mo, 40% on Te", "0.22: down, filled, 70% on Mo, 27% on Te", "1.41: down, empty, 51% on Mo, 40% on Te, 9% on Ru", "1.51: down, empty, 74% on Mo, 26% on Te", "1.54: down, empty, 63% on Mo, 35% on Te"], "r²SCAN+rVV10 with spin–orbit coupling": ["0.23 (×2): filled", "0.79: empty", "0.87: empty", "0.92 (×2): empty"]}, "charge_correction_eV": 0.62, "nearest_atoms": ["Te -0.11 0.54 0.01", "Ru 0.21 -1.95 0.01", "Te 1.81 -2.43 1.92", "Te 1.80 -2.43 -1.92", "Mo -2.24 1.98 0.00", "Mo 2.07 1.90 0.00", "Te -1.78 -2.21 -1.71", "Te -1.78 -2.21 1.72", "Mo 1.94 -4.35 0.00", "Mo -1.85 -4.30 0.00", "Mo 3.30 -1.29 0.00", "Te 1.68 3.75 1.88", "Te 1.68 3.75 -1.88", "Te 3.46 0.66 -1.89", "Te 3.46 0.66 1.89", "Te -1.83 3.78 -1.90", "Te -1.83 3.78 1.90", "Te -3.67 0.70 1.88", "Te -3.67 0.70 -1.88", "Mo -3.69 -1.23 0.00", "Te 0.00 -5.34 1.71", "Te 0.00 -5.33 -1.70", "Mo -0.06 4.58 0.00"], "next_states_found": [{"higher_by_eV": {"HSE06": 0.17}, "net_spin_μB": 1, "structure": "One Ru lies 0.16 Å along the normal and 0.24 Å sideways from a site of Mo, with 5 Te at 2.55, 2.58, 2.62 (×2) and 2.67 Å and 4 Mo at 3.28, 3.31, 3.46 and 3.51 Å. A site of Te is empty, and around it Mo–Mo is 3.56 Å, against 3.51 Å in the perfect sheet. The two sites are 2.71 Å apart. Its moments are opposed (a broken-symmetry state), so this isn't a true gap between multiplets."}, {"higher_by_eV": {"HSE06": 0.18}, "net_spin_μB": 3, "structure": "One Te lies 1.79 Å inwards and 0.14 Å sideways from a site of Te, with 1 Ru at 2.51 Å and 2 Mo at 2.57 and 2.59 Å. One Ru lies 0.66 Å sideways from a site of Mo, with 5 Te at 2.51, 2.57 (×2) and 2.62 (×2) Å and 3 Mo at 3.00, 3.13 and 3.27 Å. A site of Te is empty, and around it Mo–Mo is 4.24 Å, against 3.51 Å in the perfect sheet. Of the host's atoms, these have drawn together: Mo–Mo from 3.51 to 3.07 Å."}]}, {"charge": -2, "method": "HSE06", "net_spin_μB": 2, "structure": "One Te lies 1.79 Å inwards and 0.18 Å sideways from a site of Te, with 1 Ru at 2.51 Å and 2 Mo at 2.57 and 2.60 Å. One Ru lies 0.71 Å sideways from a site of Mo, with 5 Te at 2.51, 2.55 (×2) and 2.63 (×2) Å and 3 Mo at 2.96, 3.14 and 3.21 Å. A site of Te is empty, and around it Mo–Mo is 4.18 Å, against 3.51 Å in the perfect sheet. Of the host's atoms, these have drawn together: Mo–Mo from 3.51 to 3.09 Å.", "largest_moments_μB": ["Mo 1.46", "Mo 1.25", "Mo -0.66", "Mo 0.30", "Mo -0.27", "Te -0.14", "Ru -0.12"], "Bader_charges_e": ["Te -0.21", "Ru -0.22"], "one_electron_levels_in_the_gap_eV": {"HSE06": ["0.29 (×2): up, filled, 63% on Mo, 31% on Te, 6% on Ru", "1.50: up, empty, 66% on Mo, 34% on Te", "0.21: down, filled, 62% on Mo, 31% on Te, 8% on Ru", "0.27: down, filled, 68% on Mo, 28% on Te", "1.45: down, empty, 62% on Mo, 33% on Te, 5% on Ru"], "r²SCAN+rVV10 with spin–orbit coupling": ["0.13: filled", "0.28 (×3): filled", "0.98: empty", "1.02: empty"]}, "charge_correction_eV": 2.55, "nearest_atoms": ["Te -0.06 0.53 0.00", "Ru 0.20 -1.97 0.00", "Te 1.81 -2.48 1.91", "Te 1.81 -2.48 -1.91", "Mo -2.19 1.98 0.00", "Te -1.78 -2.23 -1.71", "Te -1.78 -2.23 1.71", "Mo 2.00 2.12 0.00", "Mo 1.87 -4.42 0.00", "Mo -1.87 -4.32 0.00", "Mo 3.37 -1.48 0.00", "Te 3.36 0.62 1.79", "Te 3.36 0.62 -1.79", "Te -1.83 3.81 -1.88", "Te -1.83 3.81 1.88", "Te -3.65 0.71 -1.86", "Te -3.65 0.71 1.86", "Te 1.67 3.87 1.93", "Te 1.67 3.87 -1.93", "Mo -3.70 -1.25 0.00", "Te -0.04 -5.36 1.73", "Te -0.04 -5.36 -1.73", "Mo -0.07 4.66 0.00"], "next_states_found": [{"higher_by_eV": {"HSE06": 0.11}, "net_spin_μB": 2, "structure": "One Te lies 1.79 Å inwards and 0.11 Å sideways from a site of Te, with 1 Ru at 2.53 Å and 2 Mo at 2.58 Å. One Ru lies 0.65 Å sideways from a site of Mo, with 5 Te at 2.54 (×3) and 2.63 (×2) Å and 3 Mo at 2.97, 3.14 and 3.18 Å. A site of Te is empty, and around it Mo–Mo is 4.53 Å, against 3.51 Å in the perfect sheet. Of the host's atoms, these have drawn together: Mo–Mo from 3.51 to 3.09 Å and Mo–Mo from 3.51 to 3.11 Å. Its moments are opposed (a broken-symmetry state), so this isn't a true gap between multiplets."}, {"higher_by_eV": {"HSE06": 0.2}, "net_spin_μB": 0, "structure": "One Te lies 1.79 Å inwards and 0.13 Å sideways from a site of Te, with 1 Ru at 2.55 Å and 2 Mo at 2.55 Å. One Ru lies 0.68 Å sideways from a site of Mo, with 5 Te at 2.54 (×3) and 2.63 (×2) Å and 3 Mo at 2.96, 3.12 and 3.16 Å. A site of Te is empty, and around it Mo–Mo is 4.35 Å, against 3.51 Å in the perfect sheet. Of the host's atoms, these have drawn together: Mo–Mo from 3.51 to 3.16 Å. Its moments are opposed (a broken-symmetry state), so this isn't a true gap between multiplets."}]}], "lowest_neutral_shapes_of_the_search": [{"method": "r²SCAN+rVV10, roughly, in the small cell", "above_the_lowest_eV": 0.0, "net_spin_μB": 2, "structure": "One Te lies 1.78 Å inwards and 0.13 Å sideways from a site of Te, with 1 Ru at 2.54 Å and 2 Mo at 2.55 and 2.60 Å. One Ru lies 0.61 Å sideways from a site of Mo, with 5 Te at 2.54, 2.58 (×2) and 2.65 (×2) Å and 3 Mo at 3.01, 3.14 and 3.23 Å. A site of Te is empty, and around it Mo–Mo is 4.37 Å, against 3.54 Å in the perfect sheet. Of the host's atoms, these have drawn together: Mo–Mo from 3.54 to 3.10 Å and Mo–Mo from 3.54 to 3.15 Å."}, {"method": "r²SCAN+rVV10, roughly, in the small cell", "above_the_lowest_eV": 0.09, "net_spin_μB": 2, "structure": "One Ru lies 0.14 Å along the normal and 0.08 Å sideways from a site of Mo, with 5 Te at 2.61 (×3) and 2.66 (×2) Å and 4 Mo at 3.44 (×2) and 3.53 (×2) Å. A site of Te is empty, and around it Mo–Mo is 3.60 Å, against 3.54 Å in the perfect sheet. The two sites are 2.71 Å apart."}, {"method": "r²SCAN+rVV10, roughly, in the small cell", "above_the_lowest_eV": 0.1, "net_spin_μB": 0, "structure": "One Ru lies 0.16 Å along the normal and 0.10 Å sideways from a site of Mo, with 5 Te at 2.60 (×2), 2.63 and 2.66 (×2) Å and 6 Mo at 3.42, 3.46, 3.48, 3.55 and 3.58 (×2) Å. A site of Te is empty, and around it Mo–Mo is 3.22 Å, against 3.54 Å in the perfect sheet. The two sites are 2.72 Å apart."}, {"method": "r²SCAN+rVV10, roughly, in the small cell", "above_the_lowest_eV": 0.29, "net_spin_μB": 0, "structure": "One Te lies 1.79 Å inwards from a site of Te, with 2 Mo at 2.52 Å and 1 Ru at 2.56 Å. One Ru lies 0.53 Å sideways from a site of Mo, with 5 Te at 2.56 and 2.62 (×4) Å and 4 Mo at 3.10 (×2) and 3.38 (×2) Å. A site of Te is empty, and around it Mo–Mo is 4.39 Å, against 3.54 Å in the perfect sheet. Of the host's atoms, these have drawn together: Mo–Mo from 3.54 to 3.14 Å."}], "run_times": ["r²SCAN+rVV10 single point in our DFT code (36 atoms): 14 s on 4 vCPUs (AMD EPYC).", "r²SCAN+rVV10 rough relaxations of the search, up to eight in turn, in our DFT code, 24 runs (35 atoms): 78 to 1,230 s each on 4 vCPUs (AMD EPYC 9755).", "relaxations with a learned potential, and not DFT (35 atoms): 3 s on one shared H100.", "r²SCAN+rVV10 single point in our DFT code, 7 runs (107 to 108 atoms): 43 to 379 s each on 16 vCPUs (AMD EPYC, AMD EPYC 9755).", "r²SCAN+rVV10 relaxation in our DFT code, 20 runs (107 atoms): 151 to 658 s each on 16 vCPUs (AMD EPYC 9755, Intel Xeon 6975P-C).", "HSE06 single point in our DFT code (108 atoms): 14 s on one H100.", "HSE06 relaxation in our DFT code, 22 runs (107 atoms): 14 to 38 s each on one H100.", "HSE06 search for a lower electronic state in our DFT code, 5 runs (107 atoms): 53 to 214 s each on one H100.", "r²SCAN+rVV10 search for a lower electronic state in our DFT code, 6 runs (107 atoms): 737 to 1,479 s each on 16 vCPUs (AMD EPYC 9755).", "screened hybrid single point in our DFT code (108 atoms): 31 s on one H200.", "screened hybrid single point with a search for a lower electronic state in our DFT code, 5 runs (107 atoms): 58 to 161 s each on one H100.", "rev-vdW-DF2 single point in our DFT code (108 atoms): 26 s on 16 vCPUs (AMD EPYC).", "rev-vdW-DF2 relaxation with a search for a lower electronic state in our DFT code, 5 runs (107 atoms): 126 to 559 s each on 16 vCPUs (AMD EPYC 9755, Intel Xeon 6975P-C).", "r²SCAN+rVV10 spin–orbit single point in our DFT code (108 atoms): 15 s on one H200.", "r²SCAN+rVV10 spin–orbit single point with a search for a lower electronic state in our DFT code, 5 runs (107 atoms): 26 to 83 s each on one H100."]}